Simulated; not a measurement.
{"formula": "BiSe", "space_group": "P-3m1", "property": "Bader charges", "method": {"name": "r²SCAN+rVV10, with Bader's analysis of the density", "program": "our DFT code", "known_error": "In our tests on over 100 crystals, our DFT code's and VASP's mean charges of an element differed by 0.01 e in the median, and by about 0.3 e at most, in perchlorates, where our DFT code's match a calculation with all the electrons."}, "notes": ["Sites are numbered by element in the order of the structure's list, and are given only where an element's atoms differ by 0.05 e or more.", "A Bader charge is not an oxidation state: in a salt it's usually smaller, and in an alloy it also counts how the atoms share the space.", "Our own script averages the atoms' charges, and gives any maximum of the density on a bond between two like atoms of a non-metal or metalloid to those atoms.", "Electrons between the atoms, as in an electride, count as an atom's unless the density has a maximum there.", "The values leave out spin–orbit coupling."], "caution": "The crystal's structure or ground state is in some doubt; see the notes after the results.", "structure": {"cell": {"a": 4.211, "c": 23.488}, "sites": [["Bi", "2c", 0, 0, 0.1227], ["Bi", "2d", "1/3", "2/3", 0.2838], ["Bi", "2d", "1/3", "2/3", 0.5375], ["Se", "2c", 0, 0, 0.3495], ["Se", "2d", "1/3", "2/3", 0.0584], ["Se", "2d", "1/3", "2/3", 0.7958]], "relaxed_in": "r²SCAN+rVV10", "starting_structure": "a calculated one from the Materials Project"}, "values": {"mean_charges_e": {"Bi": 0.76, "Se": -0.76}, "charges_of_unlike_sites_e": {"Bi1": 1.1, "Bi2": 1.07, "Bi3": 0.1, "Se1": -0.72, "Se2": -0.66, "Se3": -0.89}, "mean_basin_volumes_Å3": {"Bi": 28.1, "Se": 32.0}}, "ground_state": {"method": "r²SCAN+rVV10", "program": "our DFT code", "energy_above_hull_meV_per_atom": 5, "magnetic_order": "none"}, "notes_on_the_results": {"notes": ["The remaining notes are on the crystal's structure and ground state.", "Learned potentials relaxed some other structures of this formula and put them higher, and DFT didn't calculate them, so one may still be lower.", "The ground state's bands, in r²SCAN+rVV10, touch or overlap only slightly, and that functional can close a real gap."]}, "run_times": {"this_property": ["Our DFT code, r²SCAN+rVV10 single point with Bader charges (12 atoms, 288 k-points): 16 s on 16 vCPUs (AMD EPYC)."]}}